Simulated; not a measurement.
{"film": "hydrogenated amorphous silicon, with 10% H", "guest": "Ga", "charge": "+1", "method": "Plane-wave PAW DFT in our DFT code, at Γ, in fixed periodic cells with one added atom of the guest. Many starts were proposed by a learned potential, and r²SCAN found every structure here, with a cutoff of 330 eV, coarse grids and a held total spin. Energies are single points at those structures, with a free spin and the program's search for lower electronic states, in r²SCAN, r²SCAN+rVV10 and PBEsol at 570 eV, and in HSE06 and DD-PBE0 at 510 eV. (The cutoffs are smooth, and the program's warnings quote their upper ends, 10% higher.) Another method may prefer another site, spin or path than r²SCAN's. DD-PBE0 is PBE0 with 1/ε∞ of exact exchange, here 0.09. A full shell with a wide gap was tested for a magnetic state only in r²SCAN. There is no spin–orbit coupling, and no thermal or zero-point term. A cell's highest filled and lowest empty Kohn–Sham levels are given where they lie at the guest, shifted for its images, which can put them outside the gap.", "cells": "The film is modelled by 6 periodic cells, with no surface, which were chosen from 20 for a low energy, a wide gap and few dangling bonds. First learned NEP potentials quenched them from the melt at a median rate of about 20 K/ps and a chosen density, with springs against gas molecules, and the learned PET-MAD-S 1.6 annealed those. r²SCAN, in an earlier build of our DFT code, then aged each by keeping whichever of over 100 local disturbances lowered it, and r²SCAN+rVV10 relaxed it to zero stress. This record uses 3 of them.", "check_against_measurements": "This has only loose comparisons, with trap-limited diffusion in amorphous silicon without hydrogen. r²SCAN's barriers of Cu⁺, Ag⁺ and Li⁺ are 9%, 27% and 41% under those, and neutral Au's is 29% over. In the method's main check, which it missed, singly charged ions' barriers in SiO₂ and As₂Se₃ were about a quarter too low.", "known_errors": "Cells' barriers scatter by a median 21% of their mean. A missed chain leaves a barrier too high, and a missed site too low. Searched twice as hard from another seed, 11 barriers under 2.8 eV moved by a mean of 7% (37% at worst). Higher ones are usually too high: 11 moved by a mean of 12% (39% at worst), mostly downwards. The RPA, at r²SCAN's structures, differed from 113 full shells' barriers by a mean of 4%, and VASP's r²SCAN from 14 barriers by 1%. In cells four times as large, 9 barriers at charge +1 moved by a mean of 1.4%, and 3 other saddles weren't found again. Real films have rarer and deeper traps, and other defects, than a few small cells do.", "film_alone": {"atoms_in_a_cell": {"H": 12, "Si": 108}, "density_g_per_cm3": 2.16, "r²SCAN_permittivity_at_Γ_as_a_median_of_three_cells": {"static": 11.52, "optical": 11.04}, "gap_at_Γ_eV": {"r²SCAN": 1.27, "r²SCAN+rVV10": 1.26, "PBEsol": 1.04, "HSE06": 1.65, "DD-PBE0": 1.51}}, "definitions": "A cell's barrier is the highest top on the lowest chain of hops found that takes the guest from its lowest site to a site at least 10 Å away, and counts from the lowest site. The search, in r²SCAN, pulled the guest from the low sites in many directions, ran elastic bands between some of them, converged the saddles that mattered, and relaxed to both sides of each. The other methods were run only at the first site and r²SCAN's one or two highest tops, so they can miss their own highest. It's that atom's own barrier, with no field and no other defect. The charge is the whole cell's, and the barrier has no correction for its images. The film's strain energy is that of its atoms as they stand, with the guest taken away, over the untouched film. Its lasting change compares the last site with the first, each emptied and relaxed. Two of the film's atoms count as bonded up to 0.33 Å over their covalent radii's sum, unless both are Si, Ge, B or P and they share two or more N, O or C neighbours. A bond is listed as broken or made only if their distance also changes by over 0.5 Å, and a metal's contacts with metals, Si or Ge aren't listed.", "this_charge's_mean_energy_over_the_stablest_at_mid-gap_eV": {"r²SCAN": 0.0, "HSE06": 0.0}, "methods_spread_percent_of_r²SCAN's": 23, "methods_agree_on_the_cells'_order": false, "rates": {"about": "log₁₀ of the rate a second of such a move, from each method's mean barrier, with an assumed prefactor of 10¹³ a second, no field, and the film and the charge unchanged. An error of 0.2 eV is 1.5 powers of ten at 400 °C.", "100 °C": {"r²SCAN": -18.2, "r²SCAN+rVV10": -18.1, "PBEsol": -11.2, "HSE06": -18.3, "DD-PBE0": -15.5, "r²SCAN's_slowest_and_fastest_cells": [-22.9, -10.0]}, "400 °C": {"r²SCAN": -4.3, "r²SCAN+rVV10": -4.2, "PBEsol": -0.4, "HSE06": -4.4, "DD-PBE0": -2.8, "r²SCAN's_slowest_and_fastest_cells": [-6.9, 0.3]}}, "by_cell": {"cell 1": {"search": "7 paths that a learned potential proposed, 109 pulls (29 of them drawing together atoms of the film that had lost a bond) and 15 bands met 82 sites and 1 converged saddles, in 12,848 force calls, of which the last 4,321 gained little or nothing.", "r²SCAN": {"lowest_site": {"film's_bonds_changed": {"broken": {"Si–Si": 2}, "made": {"Si–Si": 1}}, "neighbours_Å": "Si 2.34, Si 2.38, Si 2.38", "cell's_moment_μB": 0, "film's_strain_energy_eV": 1.74, "atoms_within_3.6_Å_of_the_guest_xyz": "Si 0.06 -2.34 -0.04; Si 0.04 1.34 -1.96; Si -0.58 0.47 2.27; Si -0.01 3.22 -0.62; Si 1.69 0.13 2.84; Si -2.38 -0.99 2.37; Si -2.35 1.01 -2.52"}, "highest_top": {"distance_from_the_lowest_site_Å": 8.8, "film's_bonds_changed_since_then": {"broken": {"Si–Si": 1}, "made": {"Si–Si": 2}}, "neighbours_Å": "Si 2.38, Si 2.46, Si 2.62, Si 2.63, Si 2.72, Si 2.72, Si 2.79, Si 2.87", "cell's_moment_μB": 0, "film's_strain_energy_eV": 0.75, "atoms_within_3.6_Å_of_the_guest_xyz": "Si 0.11 -1.88 -1.46; Si -0.31 2.34 0.68; Si -1.48 1.68 -1.35; Si 1.53 1.11 1.83; Si 2.30 -1.23 -0.75; Si -1.19 -2.39 0.52; Si -0.58 0.00 -2.72; Si 2.09 -1.17 1.58; Si 0.57 -2.94 1.92; Si -2.48 -1.29 2.24"}, "hops": [{"top_eV": 1.24, "top_is": "the highest point of a pull or a band, as no saddle converged", "neighbours_at_the_top_Å": "Si 2.33, Si 2.34, Si 2.58, Si 2.64, Si 2.67, Si 2.77", "next_site_eV": 1.03, "neighbours_there_Å": "Si 2.35, Si 2.36, Si 2.64, Si 2.65, Si 2.79, Si 2.87", "guest_moves_Å": 1.2, "film's_largest_move_Å": 1.6}, {"top_eV": 1.56, "top_is": "the highest point of a pull or a band, as no saddle converged", "neighbours_at_the_top_Å": "Si 2.48, Si 2.77, Si 2.81, Si 2.81, Si 2.92", "next_site_eV": 0.55, "neighbours_there_Å": "Si 2.59, Si 2.76, Si 2.81", "guest_moves_Å": 3.9, "film's_largest_move_Å": 0.7}, {"top_eV": 1.08, "top_is": "the highest point of a pull or a band, as no saddle converged", "neighbours_at_the_top_Å": "Si 2.35, Si 2.36, Si 2.58", "next_site_eV": 0.22, "neighbours_there_Å": "Si 2.31, Si 2.35, Si 2.53, Si 2.62", "guest_moves_Å": 2.6, "film's_largest_move_Å": 1.1}, {"top_eV": 2.49, "top_is": "the highest point of a pull or a band, as no saddle converged", "neighbours_at_the_top_Å": "Si 2.56, Si 2.58, Si 2.59, Si 2.64, Si 2.70, Si 2.84, Si 2.87", "next_site_eV": 2.14, "neighbours_there_Å": "Si 2.51, Si 2.56, Si 2.56, Si 2.60, Si 2.77, Si 2.78", "guest_moves_Å": 3.5, "film's_largest_move_Å": 1.0}, {"top_eV": 2.66, "top_is": "the highest point of a pull or a band, as no saddle converged", "neighbours_at_the_top_Å": "Si 2.38, Si 2.46, Si 2.62, Si 2.63, Si 2.72, Si 2.72, Si 2.79, Si 2.87", "next_site_eV": 2.03, "neighbours_there_Å": "Si 2.46, Si 2.46, Si 2.51, Si 2.67, Si 2.68, Si 2.74, Si 2.75", "guest_moves_Å": 2.9, "film's_largest_move_Å": 0.5}], "film's_bonds_changed_at_the_end": {"broken": {"Si–Si": 1}, "made": {"Si–Si": 2}}, "lasting_change_in_the_film_eV": -0.74}}, "cell 2": {"search": "160 pulls and 14 bands met 76 sites and 2 converged saddles, in 11,279 force calls, of which the last 4,008 gained little or nothing.", "r²SCAN": {"lowest_site": {"film's_bonds_changed": {"broken": {"Si–Si": 1}, "made": {"Si–Si": 1}}, "neighbours_Å": "Si 2.50, Si 2.65, Si 2.79", "cell's_moment_μB": 0, "film's_strain_energy_eV": 0.7, "atoms_within_3.6_Å_of_the_guest_xyz": "Si 1.82 0.67 1.57; Si 0.30 -2.58 -0.52; Si -0.80 -2.18 1.55; Si -2.37 -0.32 1.80; Si -1.06 2.77 -1.18; Si 2.91 1.68 -0.24; Si 2.68 -2.15 -0.56; Si -2.21 1.13 -2.47; Si 0.54 2.50 2.45; Si -1.80 1.93 2.37; Si 1.29 3.12 -1.20"}, "highest_top": {"distance_from_the_lowest_site_Å": 4.9, "film's_bonds_changed_since_then": {"broken": {"Si–Si": 1}, "made": {"Si–Si": 1}}, "neighbours_Å": "Si 2.50, Si 2.75, Si 2.90", "cell's_moment_μB": 0, "film's_strain_energy_eV": 0.61, "atoms_within_3.6_Å_of_the_guest_xyz": "H 1.27 -1.82 0.23; Si 0.12 2.41 0.66; Si -0.04 -2.51 0.53; Si -1.44 2.08 -1.07; Si 2.37 1.68 -0.05; H 1.96 -0.65 -2.05; Si -2.79 0.02 -0.90; Si -1.66 -2.10 -1.21; H -0.83 2.08 -2.43; Si 2.32 0.78 -2.22; Si -0.81 -1.84 2.71; Si -1.68 2.10 2.28"}, "hops": [{"top_eV": 1.36, "top_is": "the highest point of a pull or a band, as no saddle converged", "neighbours_at_the_top_Å": "Si 2.54, Si 2.60, Si 2.69, Si 2.81", "next_site_eV": 0.39, "neighbours_there_Å": "Si 2.80, Si 2.88", "guest_moves_Å": 0.6, "film's_largest_move_Å": 1.1}, {"top_eV": 1.7, "top_is": "the highest point of a pull or a band, as no saddle converged", "neighbours_at_the_top_Å": "Si 2.50, Si 2.75, Si 2.90", "next_site_eV": 1.16, "neighbours_there_Å": "Si 2.72", "guest_moves_Å": 6.8, "film's_largest_move_Å": 0.5, "lesser_sites_passed": 2}, {"top_eV": 1.69, "top_is": "the highest point of a pull or a band, as no saddle converged", "neighbours_at_the_top_Å": "H 1.83, H 1.95, Si 2.66, Si 2.72, Si 2.88", "next_site_eV": 0.35, "neighbours_there_Å": "Si 2.76", "guest_moves_Å": 5.0, "film's_largest_move_Å": 0.5}, {"top_eV": 1.64, "neighbours_at_the_top_Å": "H 1.93, Si 2.46, Si 2.50, Si 2.69, Si 2.74, Si 2.81, Si 2.82", "next_site_eV": 0.38, "neighbours_there_Å": "Si 2.31, Si 2.43, Si 2.51", "guest_moves_Å": 8.3, "film's_largest_move_Å": 0.7, "lesser_sites_passed": 2}], "film's_bonds_changed_at_the_end": {"broken": {"Si–Si": 2}, "made": {"Si–Si": 1}}, "lasting_change_in_the_film_eV": -0.48}}, "cell 3": {"search": "74 pulls and 8 bands met 82 sites and 0 converged saddles, in 6,744 force calls, of which the last 4,143 gained little or nothing.", "r²SCAN": {"lowest_site": {"film's_bonds_changed": {"broken": {"Si–Si": 2}, "made": {"Si–Si": 1}}, "neighbours_Å": "Si 2.48, Si 2.49, Si 2.69", "cell's_moment_μB": 0, "film's_strain_energy_eV": 0.84, "atoms_within_3.6_Å_of_the_guest_xyz": "Si 2.02 -0.87 -1.14; Si -1.70 0.88 -1.60; Si 0.32 0.38 2.64; H -0.56 1.30 -2.49; Si 0.81 2.54 1.51; H -2.16 -1.33 1.78; Si -2.03 -0.25 2.81"}, "highest_top": {"distance_from_the_lowest_site_Å": 8.2, "film's_bonds_changed_since_then": {"made": {"Si–Si": 1}}, "neighbours_Å": "Si 2.41, Si 2.42, Si 2.45, Si 2.57, Si 2.75, Si 2.87", "cell's_moment_μB": 0, "film's_strain_energy_eV": 0.84, "atoms_within_3.6_Å_of_the_guest_xyz": "Si 0.38 -0.21 2.37; Si -1.56 0.63 -1.74; Si 1.41 -1.96 0.39; Si 0.37 2.11 1.42; Si 2.18 -0.65 -1.54; Si 0.27 -0.48 -2.81; Si -1.38 2.67 -0.35; Si -3.15 -0.39 -0.22; Si -0.32 -3.35 -0.38; Si 3.42 0.93 -0.42"}, "hops": [{"top_eV": 0.6, "top_is": "the highest point of a pull or a band, as no saddle converged", "neighbours_at_the_top_Å": "Si 2.55, Si 2.70", "next_site_eV": 0.32, "neighbours_there_Å": "Si 2.70", "guest_moves_Å": 1.9, "film's_largest_move_Å": 2.1}, {"top_eV": 2.57, "top_is": "the highest point of a pull or a band, as no saddle converged", "neighbours_at_the_top_Å": "Si 2.41, Si 2.42, Si 2.45, Si 2.57, Si 2.75, Si 2.87", "next_site_eV": 1.18, "neighbours_there_Å": "Si 2.40, Si 2.50, Si 2.58, Si 2.76, Si 2.88", "guest_moves_Å": 8.3, "film's_largest_move_Å": 1.1, "lesser_sites_passed": 2}, {"top_eV": 2.4, "top_is": "the highest point of a pull or a band, as no saddle converged", "neighbours_at_the_top_Å": "Si 2.40, Si 2.44, Si 2.56, Si 2.65, Si 2.73, Si 2.89", "next_site_eV": 1.32, "neighbours_there_Å": "Si 2.70, Si 2.75, Si 2.75, Si 2.83, Si 2.88, Si 2.88", "guest_moves_Å": 3.1, "film's_largest_move_Å": 1.1}], "film's_bonds_changed_at_the_end": {"made": {"Si–Si": 1}}, "lasting_change_in_the_film_eV": -0.41}}}, "doubts": ["Some of these results are doubtful; see the notes after them."], "notes_on_the_results": {"doubts": ["The highest top in cell 1 is the highest point of a pull or a band, as no saddle converged, so it's rough.", "The highest top in cell 2 is the highest point of a pull or a band, as no saddle converged, so it's rough, and more often too high than too low.", "At the highest top in cell 3, the program questions the state or energy in HSE06 and DD-PBE0 (gap_may_close).", "The highest top in cell 3 is the highest point of a pull or a band, as no saddle converged, so it's rough, and more often too high than too low."]}, "run_times": ["further relaxations at one charge, in r²SCAN at the searches' cutoff, in our DFT code, 3 runs (121 atoms): 2,169 to 3,604 s each on 8 vCPUs (AMD EPYC, Intel Xeon).", "a stretch of the search for hops, in r²SCAN at the searches' cutoff, in our DFT code, 8 runs (121 atoms): 596 to 9,057 s each on 16 vCPUs (AMD EPYC, AMD EPYC 9755, Intel Xeon, Intel Xeon 6975P-C).", "searches for saddles and their ends with a learned potential, and not DFT, 2 runs (121 atoms): 126 to 241 s each on one shared H100.", "saddles from proposed paths, in r²SCAN at the searches' cutoff, in our DFT code (121 atoms): 16,180 s on 8 vCPUs (Intel Xeon).", "bands that could complete a lower chain, in r²SCAN at the searches' cutoff, in our DFT code, 3 runs (121 atoms): 28 to 47 s each on one H100.", "single points in r²SCAN, with the search for lower states, in our DFT code, 11 runs (120 to 121 atoms): 80 to 621 s each on 8 vCPUs (AMD EPYC, AMD EPYC 9755, Intel Xeon, Intel Xeon 6975P-C).", "single points in r²SCAN, then r²SCAN+rVV10, then PBEsol, with the search for lower states, in our DFT code, 9 runs (121 atoms): 183 to 538 s each on 8 vCPUs (AMD EPYC, Intel Xeon, Intel Xeon 6975P-C).", "single points in HSE06, then DD-PBE0, with the search for lower states, in our DFT code, 5 runs (121 atoms): 26 to 33 s each on one H100.", "relaxations of the film with the guest taken out, in r²SCAN at the searches' cutoff, in our DFT code, 3 runs (120 atoms): 661 to 2,512 s each on 4 vCPUs (AMD EPYC, Intel Xeon).", "a stretch of the search for hops, in r²SCAN at the searches' cutoff, in our DFT code (121 atoms): 551 s on one H100.", "single points in HSE06, then DD-PBE0, with the search for lower states, in our DFT code, 4 runs (121 atoms): 580 to 1,249 s each on 16 vCPUs (AMD EPYC, Intel Xeon)."]}